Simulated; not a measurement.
{"material": "amorphous Ge₂₅Se₇₅", "nominal_atomic_percent": {"Ge": 25.0, "Se": 75.0}, "how_its_cells_were_made": "A learned potential (a NEP) cooled 6 melts of about 100 atoms (starting temperature 1200 K) at 0.7 K/ps, under 0.3 GPa, and another, PET-MAD, annealed them. VASP, in r²SCAN+rVV10 without spin, then relaxed each glass's atoms and volume at 0 K. The melts were cooled under a load, which was chosen to bring six trial glasses near their measured densities. So fast a quench leaves more disorder than a real glass has, and the composition may really crystallise or unmix.", "cell": "Number 4 of 6. One cell's values scatter about the glass's.", "atoms_in_the_cell": {"Ge": 25, "Se": 75}, "structure": {"method": "A learned potential's quench, last relaxed in r²SCAN+rVV10 by our DFT code.", "cubic_cell_side_angstrom": 14.582, "positions_angstrom": {"Ge": [[5.19, 12.64, 5.98], [9.49, 4.29, 9.53], [11.47, 2.91, 6.9], [7.68, 0.05, 0.55], [8.03, 5.44, 12.73], [11.63, 10.72, 4.18], [6.02, 12.9, 9.29], [12.82, 3.25, 4.25], [5.62, 3.11, 14.44], [13.84, 0.33, 11.33], [4.34, 5.88, 8.42], [4.86, 7.03, 11.83], [12.12, 3.39, 0.92], [11.35, 1.28, 9.86], [3.72, 6.47, 1.02], [8.76, 8.37, 4.5], [5.78, 10.46, 12.12], [14.54, 12.19, 5.63], [1.27, 12.54, 12.65], [2.89, 5.23, 5.47], [5.28, 3.71, 3.49], [2.67, 9.36, 13.51], [11.48, 7.24, 13.39], [7.93, 6.09, 6.98], [9.45, 11.78, 1.1]], "Se": [[6.51, 7.04, 13.53], [11.49, 7.58, 11.04], [10.39, 1.0, 7.73], [7.16, 9.25, 2.99], [5.94, 7.33, 7.45], [13.86, 0.39, 13.71], [8.46, 14.08, 12.98], [12.56, 13.23, 6.44], [3.52, 3.76, 13.54], [6.58, 4.36, 1.58], [9.7, 7.58, 7.67], [9.29, 9.43, 0.7], [13.49, 2.3, 10.05], [3.76, 3.92, 7.22], [1.28, 13.89, 10.7], [0.68, 14.21, 4.52], [2.31, 4.43, 0.86], [11.03, 8.46, 3.85], [13.77, 2.62, 6.33], [5.43, 0.81, 0.39], [3.74, 14.35, 6.82], [10.36, 12.99, 13.83], [14.01, 10.46, 4.11], [9.76, 5.88, 14.34], [8.4, 12.99, 9.45], [13.37, 1.95, 2.35], [4.8, 5.02, 10.58], [9.21, 1.3, 1.86], [11.49, 5.35, 2.17], [1.36, 11.2, 7.31], [7.87, 3.87, 7.83], [0.98, 9.24, 0.59], [3.35, 2.3, 3.6], [6.8, 2.6, 4.96], [11.0, 11.45, 6.37], [13.14, 10.5, 9.76], [2.27, 8.19, 2.26], [8.36, 6.02, 4.64], [8.68, 6.25, 10.61], [6.74, 0.47, 3.84], [2.63, 13.68, 3.31], [11.81, 13.75, 10.78], [13.63, 6.29, 13.98], [2.33, 7.17, 8.49], [10.28, 2.28, 14.54], [14.23, 9.68, 7.83], [1.65, 3.89, 3.93], [8.5, 9.34, 6.67], [1.81, 10.47, 11.63], [5.06, 12.63, 11.44], [13.16, 4.07, 13.43], [4.26, 11.3, 4.21], [2.02, 12.16, 1.6], [4.83, 10.05, 14.28], [7.27, 12.52, 1.61], [11.21, 12.41, 2.55], [4.7, 5.93, 4.09], [11.53, 4.78, 8.42], [10.51, 3.15, 4.78], [8.57, 10.69, 9.97], [13.29, 5.49, 3.68], [11.58, 9.3, 0.06], [7.18, 3.21, 12.66], [5.28, 0.44, 8.47], [2.85, 13.29, 14.26], [13.7, 12.63, 13.65], [5.36, 9.25, 4.57], [4.98, 8.95, 10.46], [8.17, 10.35, 12.25], [2.0, 7.34, 6.16], [13.59, 8.78, 11.29], [7.35, 13.56, 5.52], [2.76, 7.05, 13.0], [5.48, 11.15, 7.8], [9.73, 2.52, 11.07]]}}, "density": {"method": "The volume that VASP's r²SCAN+rVV10 gave after the learned potential's quench.", "known_error": "It was about 4% under the measured density in 32 chalcogenide glasses and films.", "g_per_cm3": 4.14}, "thermal_conductivity": {"method": "Calculated by the harmonic theory of Allen and Feldman, in r²SCAN+rVV10 without spin, by our plane-wave PAW DFT code. That relaxed the cell's atoms again at its volume, to 0.003 eV/Å, and found its force constants by perturbation theory, at 300 eV and Γ. They were interpolated to 4×4×4 wavevectors, with the long-ranged forces of the Born charges. A mode's diffusivity sums its couplings to the others by the heat flux, and we gave that sum's delta function a Gaussian's standard deviation of 0.39 meV, which is four spacings of the lower half of the modes. The modes have Bose–Einstein statistics, and the structure is frozen at every temperature. Anharmonicity, the long free paths of sound waves, any electrons' heat and a film's interfaces are left out.", "known_error": "It usually reads low, and it failed its check on changes. For about 35 chalcogenide glasses and films at room temperature, it gave a median of about 0.75 of the measured value, and 0.6 to 1.15 for eight in ten. Most bulk selenides read about 0.7, as did Ge₂Sb₂Te₅, the best-measured film, while one laboratory's films and two Te-rich glasses mostly read high. It followed the changes among bulk Ge–Ga–Se glasses, but among like tellurides it did worse than assuming none. Other temperatures are unchecked, and many such glasses soften or crystallise below 600 K.", "at_300_k_w_per_m_k": 0.138, "along_x_y_and_z_at_300_k_w_per_m_k": [0.105, 0.143, 0.167], "by_temperature_w_per_m_k": {"100 K": 0.121, "150 K": 0.13, "200 K": 0.135, "250 K": 0.137, "300 K": 0.138, "400 K": 0.14, "500 K": 0.14, "600 K": 0.141}}, "dielectric_response": {"method": "Perturbation theory in r²SCAN+rVV10 by our DFT code, on one shifted k-point, with the ions' part from the harmonic modes at Γ. One soft mode can dominate that part in a cell.", "known_error": "These weren't checked against measurements, and defect levels in a quenched cell's gap can inflate them. In 99 chalcogenide cells the electronic constant was a median 6% above that of a method in VASP, and the static one 9%.", "electronic_dielectric_constant": 6.28, "static_dielectric_constant": 8.51, "mean_born_charges_e": {"Ge": 2.33, "Se": -0.78}}, "run_times": ["r²SCAN+rVV10 relaxation, perturbation theory with a field and Allen–Feldman sums in our DFT code (100 atoms): 1,295 s on 16 vCPUs (AMD EPYC)."]}